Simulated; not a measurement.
{"formula": "La2FeGa10", "space_group": "I4/mmm", "property": "altermagnetism and spin splitting", "method": {"name": "r²SCAN", "program": "dft", "known_error": "Its classing of a given order agreed with a second analysis for all 137 antiferromagnets in our tests, so it is as sure as the calculated order and structure."}, "notes": ["In the calculated order, spins are opposed in all of the Fe–Fe pairs at 4.37 Å and in none at 6.18 Å. The real crystal's pattern can be another.", "The remaining notes are on the crystal's structure and ground state.", "r²SCAN can give a metal moments that are too large, or that the real one lacks, and can choose the wrong order."], "values": {"is_altermagnet": false, "largest_spin_moment_within_a_sphere_μB": 2.33}, "structure": {"cell": {"a": 4.37, "c": 26.23}, "sites": [["La", "4e", 0, 0, 0.144], ["Fe", "2a", 0, 0, 0], ["Ga", "4d", 0, 0.5, 0.25], ["Ga", "4e", 0, 0, 0.3027], ["Ga", "4e", 0, 0, 0.3959], ["Ga", "8g", 0, 0.5, 0.0497]], "relaxed_in": "r²SCAN", "starting_structure": "a calculated one, made by putting other elements into a structure from the Materials Project or the Crystallography Open Database and relaxing it with the learned potential PET-OMat"}, "ground_state": {"method": "r²SCAN", "program": "dft", "energy_above_hull_meV_per_atom": 0, "magnetic_order": "antiferromagnetic"}, "notes_on_the_results": {"notes": ["It isn't an altermagnet, since a translation takes one spin's atoms to the other's, which makes the two spins' bands the same at every k-point. None of the orders that were searched is one."]}}